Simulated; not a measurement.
{"formula": "LuYO3", "space_group": "C2", "property": "electric field gradients and quadrupole couplings", "method": {"name": "r²SCAN", "program": "dft", "known_error": "In our tests on 74 crystals, 83 quadrupole couplings of various elements lay typically 10% from the measured ones, and within 25% four times in five, though small ones can be far off."}, "notes": ["The gradients are for atoms at rest. Vzz is the tensor's principal value of largest size. A coupling is the size of eQVzz/h, for the isotope's tabulated quadrupole moment Q (Stone, IAEA, INDC(NDS)-0833, 2021). A site's number counts its element's sites in the structure's order.", "Spin–orbit coupling is left out, which can move the gradients at and beside Lu. In our tests it moved some heavy elements' by next to nothing, and Bi's in Bi₂Se₃ by over half.", "The remaining notes are on the crystal's structure and ground state.", "The gap in r²SCAN is typically 20 to 30% too narrow, by our tests."], "caution": "Some of these results are doubtful; see the notes after them.", "values": {"sites": {"Lu1": {"Vzz_1e21_V_per_m2": -12.8, "asymmetry": 0.45, "isotope": "175Lu", "quadrupole_coupling_size_MHz": 1079, "highest_NQR_line_MHz": 226}, "Lu2": {"Vzz_1e21_V_per_m2": -12.5, "asymmetry": 0.21, "isotope": "175Lu", "quadrupole_coupling_size_MHz": 1054, "highest_NQR_line_MHz": 225}, "Lu3": {"Vzz_1e21_V_per_m2": -13.6, "asymmetry": 0.19, "isotope": "175Lu", "quadrupole_coupling_size_MHz": 1145, "highest_NQR_line_MHz": 244}, "Lu4": {"Vzz_1e21_V_per_m2": -12.6, "asymmetry": 0.25, "isotope": "175Lu", "quadrupole_coupling_size_MHz": 1064, "highest_NQR_line_MHz": 227}, "Lu5": {"Vzz_1e21_V_per_m2": -12.9, "asymmetry": 0.29, "isotope": "175Lu", "quadrupole_coupling_size_MHz": 1086, "highest_NQR_line_MHz": 231}, "Y1": {"Vzz_1e21_V_per_m2": -5.82, "asymmetry": 0.24}, "Y2": {"Vzz_1e21_V_per_m2": -5.77, "asymmetry": 0.45}, "Y3": {"Vzz_1e21_V_per_m2": 12.3, "asymmetry": 0.09}, "Y4": {"Vzz_1e21_V_per_m2": 12.3, "asymmetry": 0.1}, "Y5": {"Vzz_1e21_V_per_m2": -7.2, "asymmetry": 0.4}, "O1": {"Vzz_1e21_V_per_m2": 1.39, "asymmetry": 0.78, "Vzz_axis": "at 71° to its shortest bond (to Lu)", "isotope": "17O", "quadrupole_coupling_size_MHz": 0.863, "highest_NQR_line_MHz": 0.237}, "O2": {"Vzz_1e21_V_per_m2": 1.54, "asymmetry": 0.74, "Vzz_axis": "at 70° to its shortest bond (to Lu)", "isotope": "17O", "quadrupole_coupling_size_MHz": 0.952, "highest_NQR_line_MHz": 0.263}, "O3": {"Vzz_1e21_V_per_m2": 1.67, "asymmetry": 0.48, "Vzz_axis": "at 24° to its shortest bond (to Lu)", "isotope": "17O", "quadrupole_coupling_size_MHz": 1.04, "highest_NQR_line_MHz": 0.298}, "O4": {"Vzz_1e21_V_per_m2": 1.54, "asymmetry": 0.61, "Vzz_axis": "at 23° to its shortest bond (to Lu)", "isotope": "17O", "quadrupole_coupling_size_MHz": 0.953, "highest_NQR_line_MHz": 0.269}, "O5": {"Vzz_1e21_V_per_m2": 1.39, "asymmetry": 0.86, "Vzz_axis": "at 22° to its shortest bond (to Lu)", "isotope": "17O", "quadrupole_coupling_size_MHz": 0.857, "highest_NQR_line_MHz": 0.232}, "O6": {"Vzz_1e21_V_per_m2": -1.14, "asymmetry": 0.96, "Vzz_axis": "at 31° to its shortest bond (to Y)", "isotope": "17O", "quadrupole_coupling_size_MHz": 0.705, "highest_NQR_line_MHz": 0.188}, "O7": {"Vzz_1e21_V_per_m2": 1.31, "asymmetry": 0.93, "Vzz_axis": "at 71° to its shortest bond (to Lu)", "isotope": "17O", "quadrupole_coupling_size_MHz": 0.809, "highest_NQR_line_MHz": 0.216}, "O8": {"Vzz_1e21_V_per_m2": -1.02, "asymmetry": 0.95, "Vzz_axis": "at 47° to its shortest bond (to Lu)", "isotope": "17O", "quadrupole_coupling_size_MHz": 0.63, "highest_NQR_line_MHz": 0.168}, "O9": {"Vzz_1e21_V_per_m2": -1.14, "asymmetry": 0.99, "isotope": "17O", "quadrupole_coupling_size_MHz": 0.706, "highest_NQR_line_MHz": 0.187}, "O10": {"Vzz_1e21_V_per_m2": 1.22, "asymmetry": 1.0, "isotope": "17O", "quadrupole_coupling_size_MHz": 0.756, "highest_NQR_line_MHz": 0.2}, "O11": {"Vzz_1e21_V_per_m2": 1.37, "asymmetry": 0.91, "Vzz_axis": "at 72° to its shortest bond (to Lu)", "isotope": "17O", "quadrupole_coupling_size_MHz": 0.845, "highest_NQR_line_MHz": 0.227}, "O12": {"Vzz_1e21_V_per_m2": 1.4, "asymmetry": 0.88, "Vzz_axis": "at 68° to its shortest bond (to Lu)", "isotope": "17O", "quadrupole_coupling_size_MHz": 0.869, "highest_NQR_line_MHz": 0.234}}}, "structure": {"cell": {"a": 14.822, "b": 10.485, "c": 10.481, "beta": 135}, "sites": [["Lu", "2a", 0, 0, 0], ["Lu", "2a", 0, 0.4987, 0], ["Lu", "4c", 0.2181, 0.4671, 0.9683], ["Lu", "4c", 0.249, 0.2171, 0.2156], ["Lu", "4c", 0.2491, 0.717, 0.2806], ["Y", "2b", 0, 0.4357, 0.5], ["Y", "2b", 0, 0.9343, 0.5], ["Y", "4c", 0.0009, 0.217, 0.7515], ["Y", "4c", 0.0024, 0.7175, 0.7549], ["Y", "4c", 0.2187, 0.9671, 0.4684], ["O", "4c", 0.0994, 0.3477, 0.9925], ["O", "4c", 0.0989, 0.8472, 0.2039], ["O", "4c", 0.101, 0.0886, 0.4936], ["O", "4c", 0.1016, 0.5882, 0.7109], ["O", "4c", 0.1278, 0.5756, 0.2768], ["O", "4c", 0.1299, 0.3566, 0.4793], ["O", "4c", 0.1302, 0.0733, 0.9791], ["O", "4c", 0.1323, 0.8589, 0.785], ["O", "4c", 0.1407, 0.1195, 0.2578], ["O", "4c", 0.1422, 0.8123, 0.5228], ["O", "4c", 0.1442, 0.616, 0.0255], ["O", "4c", 0.1454, 0.316, 0.7663]], "relaxed_in": "r²SCAN", "starting_structure": "a guess, made by putting other elements into another crystal's structure, and relaxing or resizing it with learned potentials"}, "ground_state": {"method": "r²SCAN", "program": "dft", "energy_above_hull_meV_per_atom": 3, "magnetic_order": "none"}, "notes_on_the_results": {"notes": ["By Löwdin's projections, O2's p orbital along the axis of Vzz holds 1.66 electrons, and the two across it 1.68 each on average; O3's p orbital along the axis of Vzz holds 1.66 electrons, and the two across it 1.68 each on average; O4's p orbital along the axis of Vzz holds 1.66 electrons, and the two across it 1.68 each on average. These counts move charge from anions to cations, so they compare only between sites with like neighbours, and to about 0.03 electron. In our tests an imbalance of under 0.2 electron followed the gradient poorly.", "Where the asymmetry is near 1, Vzz's sign and axis say little."]}, "run_times": {"this_property": ["r²SCAN single point with electric field gradients (40 atoms, 4×4×4 k-mesh): 42 s on 16 vCPUs (AMD EPYC).", "r²SCAN single point (40 atoms, 4×4×4 k-mesh): 63 s on 16 vCPUs (AMD EPYC).", "Together these used 28 vCPU-minutes."]}}